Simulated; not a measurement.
{"formula": "YHgTc2O8", "space_group": "P-3m1", "property": "orbital make-up of the electronic states", "method": {"name": "r²SCAN+rVV10, with Löwdin's projections of the states", "program": "our DFT code", "known_error": "In our tests on 61 crystals, our DFT code and VASP agreed within 0.05 eV on a centre and 1 point on a share nine times in ten, but another choice of orbitals often changes a share by 10 to 60% of itself, and typically moves a centre by 0.1 eV, or by 0.3 for an early metal's d and 0.7 for a metal's p."}, "notes": ["Our DFT code projects the states on free atoms' orbitals, made orthogonal by Löwdin's method, and our own script averages over energy, so counts and shares are approximate.", "A shell's centre is the mean energy of the middle 80% of its filled states, over all its element's atoms, and its marks are the means around their 10% and 90% points. Its count includes its share of the bonds, so a formally empty shell has one too.", "What a shell has below the lowest energy that is counted, as in the 2s bands of N, O and F, is left out, so its count can be short.", "Energies are from the Fermi level, and states are counted down to −12 eV, or −17 for Hg 5d. A shell may have gaps between its marks, so its centre is a mean and needn't be a level. Weight in a distant band can pull a mark far out, and the centre too.", "Densities of states are of both spins, and are converged to about 5%, except beside narrow peaks and in dips. Those at the Fermi level are averaged over about 0.1 eV, so beside a steep edge they take in its tail.", "The rest of the states lies in shells that aren't named, such as most elements' outer s, or in no orbital, as between the atoms. Most metals' empty p shells aren't projected on, so their neighbours' counts and shares take in part of that weight.", "The d shell of Y is wide enough to take in part of the neighbours' states, so its weight in the filled states and at the Fermi level can be too high.", "These states are calculated without spin–orbit coupling, which would split Hg 5d.", "The remaining notes are on the crystal's structure and ground state.", "Without a U, r²SCAN+rVV10 can turn an insulating oxide or halide with moments into a metal.", "r²SCAN+rVV10 can give a metal moments that are too large, or that the real one lacks, and can choose the wrong order."], "caution": "The crystal's structure or ground state is in some doubt; see the notes after the results.", "values": {"filled_shells": {"Y 4d": {"electrons_per_atom": 1.2, "centre_eV": -5.94, "lower_mark_eV": -8.0, "upper_mark_eV": -2.3}, "Hg 5d": {"electrons_per_atom": 10.0, "centre_eV": -5.64, "lower_mark_eV": -5.9, "upper_mark_eV": -5.2}, "Tc 4d": {"electrons_per_atom": 4.3, "centre_eV": -7.37, "lower_mark_eV": -8.0, "upper_mark_eV": -4.5}, "O 2p": {"electrons_per_atom": 4.7, "centre_eV": -5.3, "lower_mark_eV": -7.7, "upper_mark_eV": -3.8}}, "states_at_the_fermi_level_per_eV_per_atom": 0.38, "mean_states_per_eV_per_atom_in_ranges_from_the_fermi_level": {"−1.5 to 0 eV": 0.056, "−0.3 to 0 eV": 0.24, "0 to 0.3 eV": 0.63, "0 to 1.5 eV": 0.39}, "shares_at_the_fermi_level_percent": {"Tc 4d": 48, "O 2p": 41, "Y 4d": 7, "the rest": 4}, "states_at_the_fermi_level_per_eV_per_atom_of_its_element": {"Y 4d": 0.32, "Hg 5d": 0.001, "Tc 4d": 1.08, "O 2p": 0.23}}, "structure": {"cell": {"a": 6.117, "c": 7.283}, "sites": [["Y", "1a", 0, 0, 0], ["Hg", "1b", 0, 0, 0.5], ["Tc", "2d", "1/3", "2/3", 0.2473], ["O", "2d", "1/3", "2/3", 0.4797], ["O", "6i", 0.1783, 0.8217, 0.1646]], "relaxed_in": "r²SCAN+rVV10", "starting_structure": "a calculated one from the Alexandria database"}, "ground_state": {"method": "r²SCAN+rVV10", "program": "our DFT code", "energy_above_hull_meV_per_atom": 125, "magnetic_order": "ferromagnetic"}, "notes_on_the_results": {"notes": ["Within 1.5 eV of the Fermi level the density of states, per eV and atom and averaged over about 0.1 eV, is highest (0.80) at +0.25 eV. It stays above half of that from +0.03 to +0.88 eV. Unaveraged, it is under 0.002, as in a gap or a very light band, from about −1.63 to −0.43 eV.", "The remaining notes are on the crystal's structure and ground state.", "The crystal's strongest bonds, judged by their lengths, formed layers before its relaxation, and now form a three-dimensional network.", "The Tc ions lie on a symmetry axis and, by a rough count from the net moment, may have their d level partly filled. Uniform strains that split it led to no clearly lower state, but no run started from a Jahn–Teller distortion that alternates from ion to ion. So r²SCAN+rVV10 could have missed a gap that needs such a distortion, or an order of the orbitals or charges.", "The ground state's Fermi level lies about 0.4 eV above a gap of about 1.2 eV, with 1 electron between them for every 12 atoms."]}, "run_times": {"this_property": ["Our DFT code, r²SCAN+rVV10 single point with density of states (12 atoms, 245 k-points, 1,521-point k-mesh for the density of states, spin-polarised): 76 s on 16 vCPUs (Intel Xeon)."]}}